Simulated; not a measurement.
{"subject": "a clean grain boundary", "material": "Mo (bcc)", "boundary": "Σ75 (7-51)[11-2] symmetric tilt boundary", "method": "Plane-wave PAW DFT in our DFT code, at 0 K, without vibrations or spin–orbit coupling. The cell is a periodic bicrystal of 138 atoms, with two equivalent boundaries about 13 Å apart. r²SCAN relaxed its atoms (to 0.01 eV/Å, from a shaken start in place of the program's test for saddles) and its third vector, with the other two held at r²SCAN's bulk lattice. The boundary's energy is the bicrystal's excess over the perfect crystal, on the same k-points in the plane. The work of separation is the energy to part one boundary into two faces in the same repeat, so it has no plastic work and no larger reconstruction. The faces are as the cut leaves them, and may keep part of the boundary. r²SCAN relaxed the faces on a coarser mesh, and their energy is on the bicrystal's. The values in PBEsol and RPBE are single points on r²SCAN's structures, scaled evenly to each method's own bulk volume. The bicrystal's mesh has 40 k-points, a Gaussian smearing of 0.15 eV is extrapolated to none, and the smooth cutoff's middle is 450 eV in r²SCAN, 450 eV in PBEsol and 450 eV in RPBE. The search for lower electronic states was on for these energies.", "search": "Potentials only proposed the structures. 1,604 trials, many with annealing, varied the grains' slide and the boundary's number of atoms, in one coincidence cell alone. Most ran on the learned potential NEP89, and the learned potential PET-MAD ranked the best. The first two searches, which were independent, ended on the same energy. r²SCAN relaxed 4 candidates, and this is the lowest that ended soundly, or the simplest within 0.003 J/m² plus 0.7% of it. The cut is the weakest that the potential found among 120 flat and wavy ones, with the two weakest compared in r²SCAN.", "lab_check": "This sort missed its lab check, of clean boundaries in metals. The median of three of our higher-energy boundaries stood for a polycrystal. The energies were measured hot, and ours are at 0 K. Works of separation are unchecked.", "our_tests": "These are of samples from all our crystals. Of 62 boundaries searched again, about three times as long and from other seeds, 4 fell by 3 to 5% in energy and no other by over 1%. In 30, grains 1.7 times as thick changed the energy by 1.3% on average (at most 6.5%), and the excess volume by 0.03 Å (10% of its mean). Relaxing 13 again, with no symmetry and the program's own tolerances and test for saddles, left 12 within 0.5%, while one grain of the other transformed. On six, VASP's r²SCAN was within 3% of our DFT code's in the work of separation, and in the energy within 4%, or 0.003 J/m² for a twin of 0.02.", "geometry": {"relation": "The upper grain is the lower one turned by 180° about the boundary's normal.", "disorientation_deg": 23.1, "lower_grain's_directions": {"x": "[11-2]", "y": "[354]"}, "r²SCAN_lattice_constants_A": [3.151, 3.151, 3.151], "in_series": ["symmetric tilt about [11-2], at 23.1° (the tilt angle, which is 0° on (1-10))"]}, "boundary_energy_J_m2": {"r²SCAN": 2.057, "PBEsol": 2.014, "RPBE": 1.848}, "work_of_separation_J_m2": {"r²SCAN": 4.47, "PBEsol": 4.73, "RPBE": 3.84}, "agreement": "The methods agree on the sign of the boundary's energy, and span 10% of r²SCAN's value. The methods agree on the sign of the work of separation, and span 20% of r²SCAN's value.", "r²SCAN_form": {"about": "A bond joins atoms within 3.8 Å. An atom is disturbed if its nearest shells, of twelve or more atoms, lie, as a root mean square, over a tenth of the shortest bond from their places in either grain. A hole's radius is the distance from its middle to the nearest nucleus. Counts are for one boundary.", "excess_volume_A3_per_A2": 0.2, "repeat_in_coincidence_cells": 1, "repeat's_area_A2": 86.0, "the_boundary's_plane_is": "no mirror or glide plane", "disturbed_atoms_per_nm2": 32.6, "net_bonds_missing_per_nm2": 5.8, "bonds_cut_in_separation_per_nm2": 57.0, "shortest_distances_A": {"bicrystal": {"Mo–Mo": 2.38}, "bulk": {"Mo–Mo": 2.73}}, "roomiest_hole's_radius_A": {"bicrystal": 2.11, "bulk": 1.76}}, "r²SCAN_sites": {"about": "The 12 most disturbed of the boundary's unlike sites, and then the bulk's.", "columns": ["element", "height_over_the_boundary_A", "in_each_repeat", "bonds", "shortest_bond_A", "mean_bond_A", "voronoi_volume_A3", "bader_charge_e"], "rows": [["Mo", -0.29, 1, 11, 2.4, 2.77, 15.1, -0.19], ["Mo", 0.71, 1, 12, 2.38, 2.85, 15.3, -0.15], ["Mo", -0.28, 1, 13, 2.48, 2.91, 15.5, -0.13], ["Mo", -1.39, 1, 12, 2.46, 2.83, 15.3, -0.15], ["Mo", -1.3, 1, 13, 2.38, 2.89, 15.1, -0.09], ["Mo", -0.47, 1, 15, 2.57, 3.08, 17.9, 0.13], ["Mo", -1.44, 1, 13, 2.56, 2.89, 15.7, -0.09], ["Mo", -0.4, 1, 15, 2.64, 3.05, 17.4, 0.07], ["Mo", -0.32, 1, 13, 2.57, 2.9, 16.2, 0.03], ["Mo", 1.68, 1, 13, 2.48, 2.9, 15.7, -0.07], ["Mo", 0.74, 1, 13, 2.46, 2.9, 15.9, -0.04], ["Mo", -0.38, 1, 15, 2.64, 3.01, 16.7, 0.06], ["Mo", "bulk", null, 14, 2.73, 2.91, 15.6, 0.0]]}, "r²SCAN_other_forms": [{"repeat_in_coincidence_cells": 1, "boundary_energy_J_m2": 2.067, "excess_volume_A3_per_A2": 0.23}, {"repeat_in_coincidence_cells": 1, "boundary_energy_J_m2": 2.134, "excess_volume_A3_per_A2": 0.23}], "r²SCAN_structure": {"about": "The relaxed bicrystal, in Cartesian Å. One boundary lies at z = 12.76, and the other at about 0.", "cell": [[7.718, 0.0, 0.0], [3.859, 11.14, 0.0], [0.0, 0.0, 25.514]], "atoms": ["Mo 8.38 6.17 0.71", "Mo 3.30 7.01 0.74", "Mo 5.90 7.90 0.82", "Mo 8.52 8.83 0.90", "Mo 3.39 9.61 1.03", "Mo 6.20 10.42 1.56", "Mo 4.98 0.20 1.68", "Mo 7.54 1.11 1.83", "Mo 2.40 2.03 1.92", "Mo 4.97 2.94 1.99", "Mo 7.49 3.79 2.16", "Mo 2.31 4.66 2.35", "Mo 4.83 5.56 2.51", "Mo 7.33 6.52 2.89", "Mo 9.94 7.40 3.03", "Mo 4.79 8.27 3.19", "Mo 7.41 9.16 3.42", "Mo 10.00 10.05 3.58", "Mo 4.85 10.94 3.78", "Mo 3.60 0.73 3.94", "Mo 6.16 1.62 4.12", "Mo 1.02 2.50 4.27", "Mo 3.58 3.38 4.42", "Mo 6.13 4.26 4.60", "Mo 8.71 5.13 4.79", "Mo 3.55 6.02 4.95", "Mo 6.10 6.92 5.17", "Mo 8.70 7.82 5.38", "Mo 3.56 8.72 5.56", "Mo 6.14 9.62 5.76", "Mo 8.71 10.52 5.94", "Mo 7.42 0.27 6.12", "Mo 2.27 1.16 6.29", "Mo 4.84 2.04 6.46", "Mo 7.41 2.93 6.63", "Mo 2.27 3.81 6.81", "Mo 4.84 4.70 6.98", "Mo 7.40 5.59 7.16", "Mo 2.27 6.48 7.34", "Mo 4.84 7.37 7.53", "Mo 7.42 8.28 7.71", "Mo 10.00 9.17 7.89", "Mo 4.88 10.06 8.11", "Mo 7.42 10.98 8.34", "Mo 6.12 0.73 8.49", "Mo 0.98 1.60 8.70", "Mo 3.52 2.47 8.86", "Mo 6.08 3.36 8.98", "Mo 8.65 4.23 9.13", "Mo 3.54 5.16 9.31", "Mo 6.10 6.07 9.53", "Mo 8.68 6.98 9.66", "Mo 3.62 7.80 9.93", "Mo 6.19 8.69 10.12", "Mo 8.77 9.57 10.22", "Mo 3.67 10.44 10.32", "Mo 2.28 0.32 10.82", "Mo 4.78 1.23 10.96", "Mo 7.30 2.12 11.17", "Mo 2.10 2.97 11.28", "Mo 4.66 3.89 11.32", "Mo 7.23 4.78 11.37", "Mo 2.15 5.67 11.45", "Mo 5.10 6.54 12.29", "Mo 7.64 7.31 12.36", "Mo 10.25 8.12 12.38", "Mo 5.10 9.10 12.44", "Mo 10.37 10.82 12.47", "Mo 7.74 9.94 12.48", "Mo 3.19 4.97 13.47", "Mo 8.28 4.13 13.50", "Mo 5.67 3.24 13.58", "Mo 3.05 2.31 13.66", "Mo 8.18 1.53 13.79", "Mo 5.37 0.72 14.31", "Mo 6.59 10.94 14.44", "Mo 4.04 10.03 14.59", "Mo 9.17 9.11 14.68", "Mo 6.60 8.20 14.75", "Mo 4.09 7.35 14.91", "Mo 9.27 6.48 15.11", "Mo 6.75 5.58 15.26", "Mo 4.25 4.62 15.65", "Mo 1.63 3.74 15.78", "Mo 6.79 2.87 15.95", "Mo 4.16 1.98 16.18", "Mo 1.58 1.09 16.34", "Mo 6.72 0.20 16.54", "Mo 7.98 10.41 16.70", "Mo 5.41 9.52 16.87", "Mo 10.56 8.64 17.03", "Mo 8.00 7.76 17.17", "Mo 5.45 6.88 17.36", "Mo 2.87 6.01 17.55", "Mo 8.03 5.12 17.70", "Mo 5.48 4.21 17.93", "Mo 2.88 3.32 18.14", "Mo 8.02 2.42 18.32", "Mo 5.43 1.52 18.51", "Mo 2.86 0.62 18.70", "Mo 4.15 10.87 18.88", "Mo 9.30 9.98 19.05", "Mo 6.74 9.10 19.22", "Mo 4.16 8.21 19.39", "Mo 9.31 7.33 19.57", "Mo 6.74 6.44 19.74", "Mo 4.17 5.55 19.92", "Mo 9.31 4.66 20.10", "Mo 6.74 3.76 20.29", "Mo 4.16 2.86 20.47", "Mo 1.58 1.97 20.65", "Mo 6.69 1.08 20.86", "Mo 4.15 0.16 21.10", "Mo 5.45 10.41 21.25", "Mo 10.60 9.54 21.46", "Mo 8.06 8.67 21.61", "Mo 5.49 7.78 21.74", "Mo 2.93 6.90 21.89", "Mo 8.04 5.98 22.06", "Mo 5.48 5.06 22.28", "Mo 2.89 4.16 22.42", "Mo 7.96 3.34 22.68", "Mo 5.39 2.45 22.88", "Mo 2.80 1.57 22.97", "Mo 7.91 0.70 23.08", "Mo 9.29 10.82 23.57", "Mo 6.79 9.91 23.72", "Mo 4.28 9.02 23.93", "Mo 9.48 8.17 24.04", "Mo 6.92 7.25 24.07", "Mo 4.35 6.36 24.13", "Mo 9.43 5.46 24.21", "Mo 6.48 4.60 25.05", "Mo 3.94 3.83 25.11", "Mo 1.33 3.02 25.13", "Mo 6.47 2.04 25.20", "Mo 1.21 0.32 25.22", "Mo 3.84 1.20 25.24"]}, "run_times": ["search for the boundary's low forms, on the learned potential NEP89 (in LAMMPS) and the learned potential PET-MAD, 2 runs: 508 to 509 s each on 16 vCPUs (AMD EPYC).", "r²SCAN relaxation of the bulk, in our DFT code (1 atoms): 12 s on 16 vCPUs (AMD EPYC).", "r²SCAN relaxation of one form of the boundary, with single points of it and of the perfect crystal, in our DFT code, 4 runs (138 to 140 atoms): 661 to 1,060 s each on 32 vCPUs (AMD EPYC, Intel Xeon).", "r²SCAN single points of the bicrystal and the perfect crystal, in our DFT code, 3 runs (138 atoms): 1,584 to 3,499 s each on 32 vCPUs (AMD EPYC, Intel Xeon).", "search for the weakest cut, on the learned potential PET-MAD (138 atoms): 92 s on 16 vCPUs (AMD EPYC).", "r²SCAN relaxation and single point of the cleaved cell, in our DFT code, 2 runs (138 atoms): 2,695 to 2,891 s each on 32 vCPUs (AMD EPYC).", "PBEsol relaxation of the bulk, in our DFT code (1 atoms): 13 s on 16 vCPUs (AMD EPYC).", "PBEsol single points of the bicrystal and the perfect crystal, in our DFT code (138 atoms): 1,444 s on 32 vCPUs (AMD EPYC).", "PBEsol single point of the cleaved cell, in our DFT code (138 atoms): 544 s on 32 vCPUs (AMD EPYC).", "RPBE relaxation of the bulk, in our DFT code (1 atoms): 13 s on 16 vCPUs (AMD EPYC).", "RPBE single points of the bicrystal and the perfect crystal, in our DFT code (138 atoms): 1,267 s on 32 vCPUs (AMD EPYC).", "RPBE single point of the cleaved cell, in our DFT code (138 atoms): 841 s on 32 vCPUs (AMD EPYC)."]}